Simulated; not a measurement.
{"material": "amorphous Si₁₀Al₇Te₈₃ oxide", "nominal_atomic_percent": {"Al": 2.36, "O": 66.27, "Si": 3.37, "Te": 27.99}, "how_its_cells_were_made": "The learned potential PET-MAD-S 1.6 cooled 6 melts of about 99 atoms (starting temperature 2800 to 3100 K) at 62 to 67 K/ps, with its pressure corrected to DFT's, to 45% of their starting temperature, and then to 300 K in a few ps. VASP, in r²SCAN+rVV10 without spin, then relaxed each glass's atoms and volume at 0 K. Springs kept the hot anions from pairing. So fast a quench leaves more disorder than a real glass has, and the composition may really crystallise or unmix.", "cell": "Number 2 of 6. One cell's values scatter about the glass's.", "atoms_in_the_cell": {"Al": 2, "O": 65, "Si": 3, "Te": 28}, "structure": {"method": "A learned potential's quench, last relaxed in r²SCAN+rVV10 by our DFT code.", "cubic_cell_side_angstrom": 11.448, "positions_angstrom": {"Al": [[3.59, 0.55, 2.01], [0.3, 0.78, 8.18]], "O": [[5.52, 0.27, 7.9], [1.66, 6.37, 6.84], [2.04, 3.84, 10.9], [2.24, 10.98, 10.55], [8.52, 3.78, 11.08], [11.38, 1.5, 3.64], [5.59, 9.44, 4.81], [2.12, 11.18, 2.77], [8.31, 7.92, 7.63], [8.52, 5.63, 6.41], [0.54, 8.33, 2.17], [7.68, 5.57, 9.01], [6.05, 2.87, 5.07], [7.23, 5.43, 4.0], [8.98, 10.25, 9.2], [2.4, 1.78, 4.57], [9.17, 7.37, 10.04], [4.37, 10.29, 9.56], [3.73, 1.53, 9.6], [3.85, 6.38, 8.39], [1.13, 6.12, 0.65], [8.91, 2.7, 3.16], [5.78, 5.85, 6.54], [8.93, 3.43, 8.13], [0.22, 9.61, 10.79], [0.64, 10.63, 7.59], [4.56, 10.54, 2.75], [7.22, 10.12, 6.85], [0.35, 8.03, 4.9], [5.84, 4.27, 10.12], [7.18, 2.07, 9.57], [8.94, 0.75, 5.04], [1.01, 3.93, 5.57], [4.37, 0.35, 0.41], [9.12, 8.79, 5.23], [2.46, 1.88, 1.34], [3.08, 10.39, 5.35], [1.73, 1.73, 7.91], [9.54, 10.35, 0.45], [5.04, 7.2, 3.25], [4.31, 2.3, 7.05], [3.16, 3.92, 8.51], [1.69, 5.81, 4.04], [10.83, 10.4, 3.67], [3.8, 5.78, 10.95], [10.39, 1.35, 7.2], [2.54, 8.56, 0.25], [3.89, 7.81, 5.98], [4.78, 1.74, 2.84], [10.94, 8.18, 7.78], [5.6, 7.87, 0.55], [11.14, 0.73, 9.82], [10.44, 5.12, 3.72], [6.58, 9.09, 9.38], [9.53, 6.44, 1.27], [3.66, 3.94, 4.53], [3.5, 4.27, 2.02], [10.72, 3.79, 1.34], [7.18, 9.37, 2.46], [9.43, 1.54, 0.18], [7.16, 11.42, 11.09], [10.75, 5.29, 10.37], [7.41, 1.69, 6.94], [1.96, 8.56, 9.15], [6.19, 5.47, 0.95]], "Si": [[1.82, 9.41, 10.53], [3.79, 0.08, 10.39], [3.18, 2.28, 8.26]], "Te": [[9.04, 9.67, 7.16], [1.85, 3.62, 3.86], [7.21, 6.59, 5.46], [10.65, 6.97, 11.34], [10.38, 3.42, 10.95], [6.3, 10.63, 3.46], [6.49, 7.19, 2.08], [5.2, 3.49, 3.45], [11.09, 11.32, 0.03], [1.37, 0.19, 4.42], [7.54, 1.87, 11.41], [5.66, 1.23, 6.18], [6.98, 3.79, 8.59], [3.51, 3.17, 0.49], [9.62, 0.89, 3.3], [2.05, 7.36, 1.71], [5.52, 9.81, 8.03], [0.39, 5.87, 5.45], [5.71, 6.21, 10.68], [3.77, 5.96, 6.54], [10.38, 8.58, 3.76], [2.47, 5.34, 9.61], [3.75, 8.93, 4.36], [9.24, 4.56, 2.46], [1.18, 8.85, 7.38], [9.14, 2.44, 6.4], [7.99, 9.7, 10.7], [9.28, 6.4, 8.29]]}}, "density": {"method": "The volume that VASP's r²SCAN+rVV10 gave after the learned potential's quench.", "known_error": "It was 4% from the measured density (root mean square) in 45 oxide glasses and dense films.", "g_per_cm3": 5.26}, "thermal_conductivity": {"method": "Calculated by the harmonic theory of Allen and Feldman, in r²SCAN+rVV10 without spin, by our plane-wave PAW DFT code. That relaxed the cell's atoms again at its volume, to 0.003 eV/Å, and found its force constants by perturbation theory, at 500 eV and Γ. They were interpolated to 4×4×4 wavevectors, with the long-ranged forces of the Born charges. A mode's diffusivity sums its couplings to the others by the heat flux, and we gave that sum's delta function a Gaussian's standard deviation of 1 meV, which is four spacings of the lower half of the modes. The modes have Bose–Einstein statistics, and the structure is frozen at every temperature. Anharmonicity, the long free paths of sound waves, any electrons' heat and a film's interfaces are left out.", "known_error": "It usually reads low, and it failed its check on films. For about 55 bulk oxide glasses at room temperature, it gave a median 0.8 of the measured value, and 0.65 to 1.1 for eight in ten. About a quarter of those were measured as diffusivities, which we multiplied by our own heat capacities. For 19 oxide and nitride films the median was 0.8 too, but that range was 0.5 to 1.6, and it predicted the changes between one laboratory's films no better than assuming none. In–Zn and In–Ga–Zn oxides read 0.45 to 0.75, and no oxide of Hf or Zr could be checked. Other temperatures are nearly unchecked, and the cold values can be much lower still, as Si₃N₄'s was at 100 K.", "at_300_k_w_per_m_k": 0.502, "along_x_y_and_z_at_300_k_w_per_m_k": [0.434, 0.556, 0.517], "by_temperature_w_per_m_k": {"100 K": 0.292, "150 K": 0.376, "200 K": 0.433, "250 K": 0.473, "300 K": 0.502, "400 K": 0.539, "500 K": 0.56, "600 K": 0.573}}, "dielectric_response": {"method": "Perturbation theory in r²SCAN+rVV10 by our DFT code, on a shifted 2×2×2 mesh, with the ions' part from the harmonic modes at Γ. One soft mode can dominate that part in a cell.", "known_error": "These weren't themselves checked against measurements. In 356 oxide cells both constants were a median 2% above those of a method in VASP, whose static constant erred by about 25% against measured oxides. That one was 1.6 to 1.8 times too high for five of nine films with much La or Zr, and only 0.4 to 0.6 of the four highest measured constants, those of Nb₂O₅, SrTa₂O₆, LaLuO₃ and a bismuth borate.", "electronic_dielectric_constant": 4.25, "static_dielectric_constant": 17.6, "mean_born_charges_e": {"Al": 3.34, "O": -2.1, "Si": 3.8, "Te": 4.22}}, "run_times": ["r²SCAN+rVV10 relaxation, perturbation theory with a field and Allen–Feldman sums in our DFT code (98 atoms): 765 s on 16 vCPUs (AMD EPYC)."]}